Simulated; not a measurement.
{"formula": "LaBiO3", "space_group": "R3c", "property": "relaxed structure and formation energy", "method": {"name": "r²SCAN", "program": "dft", "known_error": "On oxides and halides in our tests, it missed measured formation enthalpies by 0.07 eV per atom and volumes by 1% on average. Its competing phases and elements may have used one too. Put on one zero, their energies agreed within 0.13 meV per atom in nine of ten, but about one magnetic run in fifty ended in another state."}, "notes": ["A learned potential took the relaxation's first steps, and DFT finished it. No distortion of lower symmetry was looked for, except any that an order of spins or orbitals brings, so the crystal may be unstable against one.", "The values with spin–orbit coupling rest on a further run, with no atom moved. All the others leave it out. In our tests on four compounds of Pb, formation energies lay 0.12 eV per atom below measured enthalpies on average without the coupling, and 0.03 below with it.", "The hull is built from a list of measured and predicted phases of these elements, in the same method. Most of those were relaxed by a learned potential and then loosely by DFT, which in a few left the potential's cell as it was.", "Without spin–orbit coupling, which lowers free atoms of Tl, Pb, Bi and Po, the cohesive energy is too high.", "The formation energy is relative to double hcp La, rhombohedral Bi and O₂ molecules.", "With spin–orbit coupling a gap in r²SCAN is usually too narrow, so it needn't be nearer the real one than the gap without."], "values": {"formation_energy_eV_per_atom": -2.454, "energy_above_hull_meV_per_atom": 83, "cohesive_energy_eV_per_atom": 5.4, "band_gap_eV": 3.7, "gap_is_direct": false, "least_direct_gap_eV": 3.82, "density_g_per_cm3": 7.68, "volume_Å3_per_atom": 17.13, "magnetic_order": "none", "formation_energy_with_spin_orbit_eV_per_atom": -2.369, "band_gap_with_spin_orbit_eV": 3.23, "least_direct_gap_with_spin_orbit_eV": 3.32, "dimensions_of_bonding": 3, "is_polar": true, "nearest_neighbours_Å": {"Bi–O": 2.2, "La–O": 2.38}, "neighbours": {"La": "6 O (3 at 2.38 and 3 at 2.52 Å)", "Bi": "6 O (3 at 2.20 and 3 at 2.64 Å)", "O": "2 Bi at 2.20 and 2.64 Å and 2 La at 2.38 and 2.52 Å"}, "shortest_distances_of_other_pairs_Å": {"La–Bi": 3.31}, "lowest_mixture_of_other_formulas": [{"formula": "La3Bi5O12", "space_group": "I-43m", "share_of_atoms": 0.8, "formation_energy_eV_per_atom": -2.251, "structure_is_by_analogy": true}, {"formula": "La2O3", "space_group": "P-3m1", "share_of_atoms": 0.2, "formation_energy_eV_per_atom": -3.683, "structure_is_from": "the Materials Project"}], "energy_above_that_mixture_meV_per_atom": 83}, "structure": {"cell": {"a": 6.343, "c": 14.748}, "sites": [["La", "6a", 0, 0, 0], ["Bi", "6a", 0, 0, 0.2247], ["O", "18b", 0.0137, 0.27, 0.1279]], "relaxed_in": "r²SCAN", "before_relaxation": {"source": "a calculated one from the Materials Project", "space_group": "R3c", "cell": {"a": 6.272, "c": 15.363}, "sites": [["La", "6a", 0, 0, 0], ["Bi", "6a", 0, 0, 0.2202], ["O", "18b", 0.0035, 0.2758, 0.12]]}}, "notes_on_the_results": {"notes": ["Through its 6 O, La shares a face with 1 Bi, edges with 3 Bi, and corners with 6 La (La–O–La 128°) and 3 Bi. Through its 6 O, Bi shares a face with 1 La, edges with 3 La, and corners with 3 La and 6 Bi (Bi–O–Bi 131°).", "Another structure of this formula, one built by analogy with a form of LaAsO₃, in space group P2_1/m, lies 5 meV per atom below the crystal, which counts as a tie, and has nearly the same volume.", "No moments survive from a start with parallel spins.", "The band gap is indirect, from a point near k = (0, 0, 1.34) to the zone-boundary point k = (0, 0.5, 1). The least direct gap lies at the zone-boundary point k = (0, 0.5, 1). Here k is in the reciprocal axes of the conventional cell.", "Without spin–orbit coupling, a wide gap in r²SCAN of an oxide of Bi is typically within about 10% of the measured edge of absorption."]}, "run_times": {"relaxation_and_ground_state": ["r²SCAN single point, 3 runs (10 atoms): from 5 s (50 k-points) to 20 s (6×6×6 k-mesh) on 4 vCPUs, summing to 41 s.", "r²SCAN relaxation (10 atoms, 4×4×4 k-mesh, 9 steps): 19 s on 4 vCPUs (Intel Xeon Platinum 8488C).", "r²SCAN single point with band energies, 3 runs (10 atoms, 4×4×4 k-mesh): from 11 s (bands at 11 k-points) to 18 s (bands at 60 k-points) on 4 vCPUs (Intel Xeon), summing to 41 s.", "r²SCAN+SOC single point with band energies (10 atoms, 50 k-points, bands at 10 k-points): 16 s on 4 vCPUs (Intel Xeon 6975P-C).", "r²SCAN+SOC single point with band energies (10 atoms, 50 k-points, with a search for the band edges over many further k-points): 8 s on 16 vCPUs (AMD EPYC).", "Together these used 9.9 vCPU-minutes."]}}